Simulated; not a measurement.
{"formula": "SnPo", "space_group": "R3m", "property": "relaxed structure and formation energy", "method": {"name": "r²SCAN+rVV10", "program": "our DFT code", "known_error": "On compounds with a large volume per atom in our tests, it missed measured formation enthalpies by 0.06 eV per atom and volumes by 1.7% on average."}, "notes": ["A learned potential took the relaxation's first steps, and DFT finished it. No distortion of lower symmetry was looked for, except any that an order of spins or orbitals brings, so the crystal may be unstable against one.", "The hull is built from a list of measured and predicted phases of these elements, in the same method. Most of those were relaxed by a learned potential and then loosely by DFT, which in a few left the potential's cell as it was.", "Without spin–orbit coupling, which lowers free atoms of Tl, Pb, Bi and Po, the cohesive energy is too high.", "The density takes Po's mass number as 209.", "Nearly all the compounds of Po from which the hull is built are copies of like elements' compounds, so a missing competing phase is likelier than usual.", "Polonium has no stable isotope, so this crystal is radioactive.", "Without spin–orbit coupling, the gap in r²SCAN+rVV10 of a compound of Pb, Bi or Po can be far wider than the real one, as it is in PbTe and Bi₂Te₃.", "With spin–orbit coupling a gap in r²SCAN+rVV10 is usually too narrow, so it needn't be nearer the real one than the gap without."], "caution": "Some of these results are doubtful; see the notes after them.", "values": {"formation_energy_eV_per_atom": -0.148, "energy_above_hull_meV_per_atom": 0, "cohesive_energy_eV_per_atom": 3.1, "band_gap_eV": 0.13, "gap_is_direct": false, "least_direct_gap_eV": 0.18, "density_g_per_cm3": 7.93, "volume_Å3_per_atom": 34.31, "magnetic_order": "none", "formation_energy_with_spin_orbit_eV_per_atom": -0.07, "band_gap_with_spin_orbit_eV": 0.0, "states_at_fermi_level_with_spin_orbit_per_eV_per_atom": 0.008, "dimensions_of_bonding": 3, "is_polar": true, "nearest_neighbours_Å": {"Sn–Po": 3.12}, "neighbours": {"Sn": "6 Po (3 at 3.12 and 3 at 3.39 Å) [octahedron, angles 85 to 94°]", "Po": "6 Sn (3 at 3.12 and 3 at 3.39 Å) [octahedron, angles 85 to 94°]"}, "lowest_mixture_of_other_formulas": [{"formula": "Sn3Po4", "space_group": "R-3m", "share_of_atoms": 0.875, "formation_energy_eV_per_atom": -0.123, "structure_is_by_analogy": true}, {"formula": "Sn", "share_of_atoms": 0.125}], "energy_above_that_mixture_meV_per_atom": -40}, "structure": {"cell": {"a": 4.559, "c": 11.433}, "sites": [["Sn", "3a", 0, 0, 0], ["Po", "3a", 0, 0, 0.4801]], "relaxed_in": "r²SCAN+rVV10", "before_relaxation": {"source": "a guess, made by putting other elements into another crystal's structure, with its cell estimated from like compounds, by learned potentials and a fit to DFT's volumes", "space_group": "R3m", "cell": {"a": 4.376, "c": 12.82}, "sites": [["Sn", "3a", 0, 0, 0], ["Po", "3a", 0, 0, 0.4635]]}}, "notes_on_the_results": {"notes": ["The values with spin–orbit coupling rest on a further run, with no atom moved. All the others leave it out. In our tests on six compounds, our DFT code and VASP differed by 0.01 eV per atom on average in the coupling's effect on the formation energy. The states at the Fermi level that it has with the coupling are averaged over about 0.1 eV, and the mesh of k-points doesn't resolve so few.", "With a gap as narrow as this crystal's, r²SCAN+rVV10 can put the wrong valley lowest, as it does in Ge.", "The crystal's strongest bonds, judged by their lengths, formed layers before its relaxation, and now form a three-dimensional network. A bond that joins them, Sn–Po, has shortened from 3.63 to 3.12 Å.", "The formation energy is relative to grey Sn and simple cubic Po.", "Another structure of this formula, one built by analogy with a form of SnTe, in space group Fm-3m, lies 4 meV per atom above the crystal, which counts as a tie, and has nearly the same volume.", "No moments survive from a start with parallel spins.", "The band gap is indirect, from a point near k = (0.19, 0, 0.78) to a point near k = (0.48, 0.03, 0.5). The least direct gap lies at a point near k = (0.48, 0.03, 0.5). Here k is in the reciprocal axes of the conventional cell.", "With spin–orbit coupling it has no gap, as the valence and conduction bands overlap by at least 0.02 eV."]}, "run_times": {"relaxation_and_ground_state": ["The learned potential PET-MAD, first guess at the structure, which DFT may not use (2 atoms): 9 s on 4 vCPUs (AMD EPYC).", "Our DFT code, r²SCAN+rVV10 single point, 4 runs (2 atoms): from 4 s (6×6×6 k-mesh, light settings) to 21 s (5×5×5 k-mesh, spin-polarised) on 4 vCPUs (AMD EPYC), summing to 38 s.", "Our DFT code, r²SCAN+rVV10 relaxation, 3 runs (2 atoms): from 13 s (320 k-points, 2 steps) to 2.5 min (245 k-points, 23 steps) on 4 vCPUs (AMD EPYC), summing to 4.0 min.", "Our DFT code, r²SCAN+rVV10 relaxation, unconverged (2 atoms, 320 k-points, 30 steps): 3.2 min on 4 vCPUs (AMD EPYC).", "Our DFT code, r²SCAN+rVV10 single point with band energies, 5 runs (2 atoms, 7×7×7 k-mesh): from 6 s (bands at 52 k-points) to 14 s (bands at 190 k-points) on 4 vCPUs (AMD EPYC), summing to 48 s.", "Our DFT code, r²SCAN+rVV10+SOC single point with band energies (2 atoms, 6×6×6 k-mesh, bands at 11 k-points): 19 s on 4 vCPUs (AMD EPYC).", "Our DFT code, r²SCAN+rVV10+SOC single point with density of states (2 atoms, 13×13×13 k-mesh): 30 s on 16 vCPUs (AMD EPYC).", "Together these used 45 vCPU-minutes."]}}